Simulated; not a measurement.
{"formula": "ScZr2Au3", "space_group": "Cmmm", "property": "electric field gradients and quadrupole couplings", "method": {"name": "r²SCAN", "program": "dft", "known_error": "These runs use the DFT code's usual PAW data, as the ground state did."}, "notes": ["The gradients are for atoms at rest. Vzz is the tensor's principal value of largest size. A coupling is the size of eQVzz/h, for the isotope's tabulated quadrupole moment Q (Stone, IAEA, INDC(NDS)-0833, 2021). A site's number counts its element's sites in the structure's order.", "Spin–orbit coupling is left out, which can move the gradients at and beside Au. In our tests it moved some heavy elements' by next to nothing, and Bi's in Bi₂Se₃ by over half.", "The gradients are those of the magnetic state, whose order, uneven filling of the orbitals or slight distortion can give a site a gradient or an asymmetry that the structure's symmetry forbids. Where it makes a site's atoms differ, the largest is given. An NQR line leaves out the hyperfine field of that order, which would split it.", "The remaining notes are on the crystal's structure and ground state.", "r²SCAN can give a metal moments that are too large, or that the real one lacks, and can choose the wrong order."], "caution": "Some of these results are doubtful; see the notes after them.", "structure": {"cell": {"a": 4.815, "b": 14.383, "c": 6.88}, "sites": [["Sc", "4i", 0, 0.3299, 0], ["Zr", "2a", 0, 0, 0], ["Zr", "2d", 0, 0, 0.5], ["Zr", "4j", 0, 0.3515, 0.5], ["Au", "4l", 0, 0.5, 0.2132], ["Au", "8n", 0, 0.1805, 0.2658]], "relaxed_in": "r²SCAN", "starting_structure": "a calculated one from the Alexandria database"}, "values": {"sites": {"Sc": {"Vzz_1e21_V_per_m2": 1.91, "asymmetry": 0.35, "isotope": "45Sc", "quadrupole_coupling_size_MHz": 10.1, "highest_NQR_line_MHz": 2.15}, "Zr1": {"Vzz_1e21_V_per_m2": 8.24, "asymmetry": 0.38, "isotope": "91Zr", "quadrupole_coupling_size_MHz": 35.1, "highest_NQR_line_MHz": 10.3}, "Zr2": {"Vzz_1e21_V_per_m2": -1.05, "asymmetry": 0.72, "isotope": "91Zr", "quadrupole_coupling_size_MHz": 4.46, "highest_NQR_line_MHz": 1.23}, "Zr3": {"Vzz_1e21_V_per_m2": -1.43, "asymmetry": 0.97, "isotope": "91Zr", "quadrupole_coupling_size_MHz": 6.07, "highest_NQR_line_MHz": 1.61}, "Au1": {"Vzz_1e21_V_per_m2": -20.3, "asymmetry": 0.62, "Vzz_axis": "along c (towards a neighbouring Au)", "isotope": "197Au", "quadrupole_coupling_size_MHz": 269, "highest_NQR_line_MHz": 143}, "Au2": {"Vzz_1e21_V_per_m2": 3.38, "asymmetry": 0.06, "Vzz_axis": "at 56° to its shortest bond (to Sc)", "isotope": "197Au", "quadrupole_coupling_size_MHz": 44.7, "highest_NQR_line_MHz": 22.4}}}, "ground_state": {"method": "r²SCAN", "program": "dft", "energy_above_hull_meV_per_atom": 55, "magnetic_order": "ferromagnetic", "kind_of_order_is_decided_in_this_method": false}, "notes_on_the_results": {"notes": ["By Löwdin's projections in the DFT code, Au1's d orbitals hold 9.52 electrons, and dxy + dx²−y² − (dxz + dyz)/2 − dz² is +0.01, with z along the axis of Vzz; Au2's d orbitals hold 9.57 electrons, and dxy + dx²−y² − (dxz + dyz)/2 − dz² is −0.01, with z along the axis of Vzz. These counts move charge from anions to cations, so they compare only between sites with like neighbours, and to about 0.03 electron. A positive imbalance makes Vzz more positive, but uneven p orbitals, which aren't counted, often outweigh it.", "The gradient at Au1 and Au2 is less sure than the known error says. Those of linear gold(I) were 11 to 38% too small, and those of square-planar gold(III) up to 1.9 mm/s off, most of all where the measured one is near zero.", "At Sc, Zr1, Zr2 and Zr3, a coarser mesh of k-points may change the gradient by up to a quarter, or by 0.04 × 10²¹ V/m² where it is small.", "Where the asymmetry is near 1, Vzz's sign and axis say little.", "The remaining notes are on the crystal's structure and ground state.", "The magnetic order is undecided, since the lowest states are too close to rank with confidence."]}, "run_times": {"this_property": ["r²SCAN single point with electric field gradients (12 atoms, 900 k-points, spin-polarised): 68 s on 16 vCPUs (Intel Xeon).", "r²SCAN single point with electric field gradients on a coarser k-mesh as a check (12 atoms, 420 k-points, spin-polarised): 81 s on 16 vCPUs (Intel Xeon).", "r²SCAN single point (12 atoms, 384 k-points, spin-polarised): 2.0 min on 16 vCPUs (Intel Xeon).", "Together these used 71 vCPU-minutes."]}}